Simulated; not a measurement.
{"formula": "Cs3(NH3)4F3", "space_group": "I-43d", "property": "band gap", "method": {"name": "HSE06, without phonons or spin–orbit coupling, but for the values that name the coupling", "program": "dft"}, "structure": {"cell": {"a": 10.267}, "sites": [["Cs", "12a", 0.375, 0, 0.25], ["N", "16c", 0.0968, 0.0968, 0.0968], ["H", "48e", 0.0195, 0.0591, 0.1471], ["F", "12b", 0.875, 0, 0.25]], "relaxed_in": "r²SCAN", "starting_structure": "a calculated one from the Materials Project"}, "values": {"band_gap_eV": 6.68, "gap_type": "direct", "valence_top_at": "Γ", "conduction_bottom_at": "Γ", "least_direct_gap_eV": 6.68, "band_gap_with_spin_orbit_eV": 6.67}, "ground_state": {"method": "r²SCAN", "program": "dft", "energy_above_hull_meV_per_atom": 0, "band_gap_eV": 5.71, "magnetic_order": "none"}, "notes_on_the_results": {"notes": ["The gap with spin–orbit coupling is HSE06's, less the 0.01 eV that the coupling takes from the gap in r²SCAN on this structure."], "on_the_method": {"known_error": "In our tests on 19 halides to which it gave over 6 eV, HSE06 was 2 eV narrower than the measured gap on average."}}, "run_times": {"this_property": ["HSE06 single point with band energies (44 atoms, 3×3×3 k-mesh, bands at 3 k-points): 60 s on 16 vCPUs (AMD EPYC).", "r²SCAN+SOC single point with band energies (44 atoms, 3×3×3 k-mesh, with a search for the band edges over many further k-points): 52 s on 16 vCPUs (AMD EPYC).", "Together these used 30 vCPU-minutes.", "Of these, the runs added for a study of the band edges with spin–orbit coupling (methods run: r²SCAN+SOC) used 14 vCPU-minutes.", "A calculation may also rest on runs that weren't added for it."]}}